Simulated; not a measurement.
{"formula": "Sr3ZnNb2O9", "space_group": "P-3m1", "property": "surface energy and band edges", "of": {"face": "(1 0 -1 1)", "terminations": ["half a plane of ZnO2, with SrO at 0.67 Å beneath it as cut", "half a plane of ZnO2, with SrO at 0.67 Å beneath it as cut"]}, "method": {"name": "r²SCAN on a slab, with HSE06 for the band edges that are marked so", "program": "dft", "known_error": "In our tests on ten faces, ionisation energies were on average 0.4 eV off in HSE06 and 0.8 in r²SCAN, and up to 1.1 and 1.7 too low (MgO), and seven faces' affinities 0.3 and 0.4 eV off on average, and up to 0.9 and 1.2; the surface energy is untested."}, "notes": ["The cut leaves half of one plane on each side, and a face that ends in a whole plane can have very different values.", "The cut breaks 24.8 Sr–O (2.82 to 2.85 Å), 6.2 Zn–O (2.06 Å) and 4.1 Nb–O (2.06 Å) bonds per nm², for the two new faces together.", "The slab's two sides end in the same planes, but their atoms may lie differently, so its energy and stress are their means, and any pair of numbers has one for each.", "The slab is bare and stoichiometric. A learned potential (PET-OMat) chose its cut and starting positions, from which r²SCAN relaxed it, with its middle held. A reconstruction may have been missed.", "The remaining notes are on the crystal's structure and ground state.", "In a wide-gap oxide of Ti, V, Nb, Ta, Mo or W, the gap in r²SCAN is typically 0 to 15% below the measured edge of absorption, by our tests."], "caution": "Some of these results are doubtful; see the notes after them.", "values": {"mean_surface_energy_J_per_m2": null, "ionisation_energy_eV": [5.84, 5.83], "electron_affinity_eV": [2.58, 2.57], "ionisation_energy_hse06_eV": [6.64, 6.63], "electron_affinity_hse06_eV": [2.28, 2.27], "mean_tensile_surface_stress_averaged_over_directions_N_per_m": 0.2, "outer_atoms_move_out_from_slab_middle_A": [{"O": -0.5, "Zn": -0.53}, {"O": -0.5, "Zn": -0.55}]}, "structure": {"cell": {"a": 5.671, "c": 6.971}, "sites": [["Sr", "1a", 0, 0, 0], ["Sr", "2d", "1/3", "2/3", 0.3349], ["Zn", "1b", 0, 0, 0.5], ["Nb", "2d", "1/3", "2/3", 0.8208], ["O", "3e", 0.5, 0, 0], ["O", "6i", 0.1697, 0.8303, 0.6733]], "relaxed_in": "r²SCAN", "starting_structure": "a calculated one from the Materials Project", "slab": {"atoms": 150, "thickness_A": 20.1, "surface_cell": {"a": 8.99, "b": 11.34, "gamma": 108.4}}}, "ground_state": {"method": "r²SCAN", "program": "dft", "energy_above_hull_meV_per_atom": 0, "magnetic_order": "none"}, "notes_on_the_results": {"notes": ["Relaxed in a learned potential, the crystal would itself distort in this face's cell. That may have lowered the surface energy by up to 0.12 J/m², so it isn't given as a value. The slab's free planes may have distorted too, so its other values are less sure.", "Relaxing moves O atoms by up to 1.1 Å, so the values are of a face that has rearranged, and may no longer end as it was cut."]}, "run_times": {"this_property": ["The learned potential PET-OMat, first guess at the structure, which DFT may not use (15 atoms): 10 s on 4 vCPUs (Intel Xeon).", "The learned potential PET-OMat, screening and relaxations of candidate slabs, 4 runs (at most 128 atoms): from 2.1 min (1 face) to 14 min (13 faces) on 16 vCPUs, summing to 24 min.", "r²SCAN single point, 19 runs (cell with vacuum): from 20 s (60 atoms, 4 k-points) to 3.5 min (150 atoms, 8 k-points) on 16 vCPUs, summing to 23 min.", "r²SCAN single point, 3 runs: from 37 s (15 atoms, 90 k-points) to 52 s (30 atoms, 36 k-points) on 4 vCPUs (Intel Xeon), summing to 2.2 min.", "r²SCAN relaxation in a fixed cell, 10 runs (cell with vacuum): from 41 s (45 atoms, 9 k-points, 6 steps) to 4.9 min (150 atoms, 3 k-points, 12 steps) on 16 vCPUs, summing to 18 min.", "r²SCAN single point with band energies, 5 runs (cell with vacuum): from 3.4 min (75 atoms, 16 k-points, bands at 26 k-points) to 15 min (150 atoms, 6 k-points, bands at 17 k-points) on 16 vCPUs, summing to 30 min.", "r²SCAN single point with band energies (15 atoms, 36 k-points, bands at 1 k-point): 8 s on 4 vCPUs (Intel Xeon).", "HSE06 single point with band energies (15 atoms, 36 k-points, bands at 4 k-points): 25 s on 16 vCPUs (Intel Xeon).", "HSE06 single point, 5 runs (cell with vacuum): from 1.9 min (45 atoms, 9 k-points) to 5.9 min (90 atoms, 4 k-points) on 16 vCPUs (Intel Xeon), summing to 19 min.", "r²SCAN single point (15 atoms, 96 k-points): 22 s on 4 vCPUs (Intel Xeon Platinum 8259CL).", "Together these used 31 vCPU-hours.", "These runs were for 5 cuts of its faces together."]}}